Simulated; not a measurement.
{"formula": "NaGdMo2O8", "space_group": "I-4", "property": "magnetic ground state among collinear orders", "method": {"name": "r²SCAN", "program": "dft", "known_error": "On compounds whose moments are Gd's in our tests, it told rightly whether a magnet has a net moment or is an antiferromagnet in 74 of 88, and gave a net moment to 14 of the 68 antiferromagnets. Its competing phases and elements may have used any of our builds. Put on one zero, their energies agreed within 0.13 meV per atom in nine of ten, but about one magnetic run in fifty ended in another state."}, "notes": ["The moments are spins alone, and a site's is that within a sphere whose radius is about 0.4 of its atom's shortest bond.", "In a wide-gap oxide of Ti, V, Nb, Ta, Mo or W, the gap in r²SCAN is typically 0 to 15% below the measured edge of absorption, by our tests."], "caution": "Some of these results are doubtful; see the notes after them.", "values": {"magnetic_order": "ferromagnetic", "kind_of_order_is_decided_in_this_method": false, "net_moment_μB_per_formula_unit": 7.0, "magnetisation_T": 0.53, "site_moments_μB": {"Gd": 6.9}, "list_of_orders": [{"order": "spins opposed in all of the Gd–Gd pairs at 5.22 Å and half at 6.76 Å", "energy_meV_per_magnetic_atom": -0.1}, {"order": "spins opposed in half of the Gd–Gd pairs at 5.22 Å and half at 6.76 Å", "energy_meV_per_magnetic_atom": -0.1}, {"order": "spins opposed in none of the Gd–Gd pairs at 5.22 Å and all at 6.76 Å", "energy_meV_per_magnetic_atom": 0.0}, {"order": "parallel spins", "energy_meV_per_magnetic_atom": 0}]}, "structure": {"cell": {"a": 5.221, "c": 11.332}, "sites": [["Na", "2a", 0, 0, 0], ["Gd", "2c", 0, 0.5, 0.25], ["Mo", "2b", 0, 0, 0.5], ["Mo", "2d", 0, 0.5, 0.75], ["O", "8g", 0.1452, 0.2411, 0.4119], ["O", "8g", 0.1579, 0.7431, 0.832]], "relaxed_in": "r²SCAN", "starting_structure": "a calculated one from the Open Quantum Materials Database"}, "ground_state": {"method": "r²SCAN", "program": "dft", "energy_above_hull_meV_per_atom": 0}, "notes_on_the_results": {"notes": ["By their coarse meshes of k-points, the list's energies can be several meV off.", "The lowest orders that were compared lie within 1 meV per magnetic atom of each other, so in this method the crystal would order only below about 10 K, if at all, unless other pairs of spins couple more strongly.", "The magnetic order is undecided, since the lowest states are too close to rank with confidence. One of them has opposed spins and no net moment, and the values are for another.", "No state is clearly lower than this one, of those found from four collinear starts. The list's distances and energies, per Gd, are from rougher runs with fewer k-points, on the structure relaxed from parallel spins. With the full k-points, and relaxed only where that promised a gain, the best other state lies 0.1 meV per Gd lower. That is so slight that parallel spins are shown by convention. The gap depends on the order: in r²SCAN and on the same k-points, another state, with opposed spins and no net moment, has a gap that is 0.06 eV wider."]}}